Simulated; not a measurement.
{"formula": "Sn2TeS3", "space_group": "C2/m", "property": "point defect", "of": {"defect": "Al on Sn's site", "site": ["Sn", "4i", 0.2509, 0, 0.4963]}, "method": {"name": "DD-RSH-CAM supercell at one k-point, with the atoms held where r²SCAN+rVV10 left them after a search in PBEsol, and corrected for its size", "program": "VASP 6.6.1, with our DFT code for the band gap and the permittivities, and pydefect 0.10.1 for the correction", "known_error": "Four deep acceptors' levels were 0.4 to 1.2 eV deeper than measured."}, "notes": ["Charges from +1 to −1 were calculated, in a supercell of 48 atoms whose images lie 11.8 Å apart. There, at one mean-value k-point, away from Γ, VASP relaxed twelve defect structures with PBEsol, and then, with r²SCAN+rVV10, the best at each charge that the defect held. A relaxation stops, often at its first step in the second functional, once it is predicted to gain under 4 meV more in the first or 8 meV in the second, and that gain is counted. One that runs out of steps may have up to 50 meV left. The size correction (after Kumagai and Oba) uses a static permittivity of 8 to 20 by axis. Of two sites it is on the one that is lowest at a charge of −1, by 0.02 eV in PBEsol. Its other charges were started only there, and on another site its levels may differ.", "VASP then ran DD-RSH-CAM on three of the defect's structures and on the perfect cell, with the atoms held. Those are the states that were stable in r²SCAN or might become so, and the hybrid hasn't tested any other charge. The valence-band top is the perfect cell's highest level, moved by r²SCAN's step from its k-point to the true top, and the gap of 1.2 eV is DD-RSH-CAM's by our DFT code. These values leave out spin–orbit coupling, which hardly changes the ground state's gap. DD-RSH-CAM's share of exact exchange falls from 100% at short range to 11% at long range, which is the inverse of the crystal's electronic permittivity, and is half way between at 0.4 Å.", "This Al has no valence electron left to give once the defect's charge is −1, so at +1 the further holes are on the host's atoms. Only the nearest neighbours are listed, so longer bonds may be left out.", "The remaining notes are on the crystal's structure and ground state.", "Without spin–orbit coupling, a narrow gap in r²SCAN+rVV10 of a compound of Sb, Te, Hg or Tl can be too wide as well as too narrow."], "caution": "Some of these results are doubtful; see the notes after them.", "values": {"host_band_gap_eV": 1.23, "stable_charges": [1, 0, -1], "transition_levels": [{"charges": "+1/0", "above_valence_band_eV": 0.03, "below_conduction_band_eV": 1.19}, {"charges": "0/-1", "above_valence_band_eV": 0.42, "below_conduction_band_eV": 0.81}]}, "structure": {"cell": {"a": 12.514, "b": 7.539, "c": 9.026, "beta": 133.59}, "sites": [["Sn", "4g", 0, 0.2456, 0], ["Sn", "4i", 0.2509, 0, 0.4963], ["Te", "4i", 0.4339, 0, 0.1658], ["S", "4i", 0.0287, 0, 0.8306], ["S", "8j", 0.2196, 0.2469, 0.6673]], "relaxed_in": "r²SCAN+rVV10", "starting_structure": "a calculated one from the Open Quantum Materials Database"}, "ground_state": {"method": "r²SCAN+rVV10", "program": "our DFT code", "energy_above_hull_meV_per_atom": 40, "magnetic_order": "none"}, "notes_on_the_results": {"notes": ["As the Fermi level rises through the gap, the defect's charge goes from +1 to 0, then −1. (+1/0) lies 0.03 eV above the valence-band top and 1.19 eV below the conduction-band bottom. (0/−1) lies 0.42 eV above the valence-band top and 0.81 eV below the conduction-band bottom.", "Counting from the valence-band top, the study from r²SCAN+rVV10's energies, in HSE06's gap of 1.1 eV, has (0/−1) at 0.40 eV. That puts (0/−1) 0.66 eV below HSE06's conduction-band bottom.", "At a charge of −1, it has 5 S at 2.45 to 2.48 Å and 1 Te at 2.88 Å, where Sn had 5 S at 2.60 Å and 1 Te at 2.88 Å. At a charge of 0, with one unpaired electron and 62% of the atoms' spin on one Te, it has 5 S at 2.37 to 2.45 Å, where Sn had 5 S at 2.60 Å and 1 Te at 2.88 Å (of which 1 Te is now 3.25 Å away), and lies 0.3 Å off the site. At a charge of +1, it has 5 S at 2.28 to 2.61 Å and 1 Te at 2.67 Å, where Sn had 5 S at 2.60 Å and 1 Te at 2.88 Å, and lies 0.5 Å off the site, and 2 S atoms have moved 0.8 to 0.9 Å towards the defect's site, and two S have formed a bond of 2.12 Å.", "Not every starting structure settled in the search for a distortion that traps a hole at a charge of −1, so a lower state at a charge of 0 may have been missed.", "The level (+1/0) lies so near the valence-band top that the charge +1 may not be stable.", "The remaining notes are on the crystal's structure and ground state.", "The crystal's relaxation moved far from the starting structure.", "The crystal's relaxation began in space group P-1 with 12 atoms in the primitive cell, and ended within 0.03 Å of the higher symmetry of space group C2/m."]}, "run_times": {"this_property": ["Our DFT code, r²SCAN DFPT permittivity and Born charges with their ground state (12 atoms, 80 k-points, further k-points of its own for the field's response): 50 s on 16 vCPUs (AMD EPYC).", "Our DFT code, RPA@r²SCAN dielectric matrix at one q-point with its ground state (12 atoms, 2 k-points, 1,286 empty bands, 150 eV screening cutoff): 14 s on 16 vCPUs (AMD EPYC).", "Our DFT code, DD-RSH-CAM single point (12 atoms, 4×4×4 k-mesh): 1.9 min on 32 vCPUs (Intel Xeon).", "Our DFT code, DD-RSH-CAM's screened stand-in single point with band energies (12 atoms, 4×4×4 k-mesh, bands at 4 k-points): 5.3 min on 32 vCPUs (Intel Xeon).", "Our DFT code, r²SCAN single point (12 atoms, 36 k-points): 10 s on 4 vCPUs (AMD EPYC).", "Our DFT code, r²SCAN single point (12 atoms, 5×5×5 k-mesh): 8 s on 16 vCPUs (AMD EPYC).", "Our DFT code, r²SCAN single point with band energies, 2 runs (12 atoms, 80 k-points): 12 s (bands at 53 k-points) and 18 s (bands at 247 k-points) on 16 vCPUs (AMD EPYC).", "Our DFT code, r²SCAN single point with band energies (12 atoms, 4×4×4 k-mesh, bands at 4 k-points): 14 s on 4 vCPUs (AMD EPYC).", "Our DFT code, HSE06 single point with band energies (12 atoms, 4×4×4 k-mesh, bands at 4 k-points): 2.6 min on 32 vCPUs (Intel Xeon).", "Our DFT code, r²SCAN DFPT Γ-point phonons, permittivity and Born charges with their ground state (12 atoms, 80 k-points, further k-points of its own for the field's response): 73 s on 16 vCPUs (AMD EPYC).", "pydefect, finite-size charge corrections, 14 runs: 2 to 3 s each on 4 vCPUs, summing to 33 s.", "Its runs, timed or not, include those on the perfect crystal, and the semilocal search for the defect's structures."]}}